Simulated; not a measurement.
{"formula": "Cs9InO4", "space_group": "I4/mcm", "property": "core-level shift in X-ray photoemission", "of": {"line": "Cs 3d", "reference": "caesium, in space group 229"}, "method": {"name": "r²SCAN without spin–orbit coupling, with a core electron lifted to the Fermi level on one atom in a supercell of 28 atoms, and the valence electrons relaxed (ΔSCF). Our own script subtracts the reference crystal's result", "program": "VASP 6.6.1", "known_error": "Our only tests on magnets were ten lines of Fe, Co, Ni, NiO, Co₃Sn₂S₂, CuBi₂O₄ and VN (to which r²SCAN gives moments), of which divalent Cu's lay 1.5 eV below the measured one, and the others from 0.7 below to 0.4 above, while in ionic oxides without moments most lines were about 1 eV too high."}, "notes": ["The sites of Cs are numbered as the structure lists them, and a value without a site is the mean over its atoms.", "A positive shift is a higher binding energy than the reference's. The initial-state part is from the level's depth in the ground state, and the screening part is positive where the hole is screened less well than in the reference. Satellites, vibrations and surfaces are left out.", "The level's depth is from the crystal's own cell, and the screening part from two runs of the supercell with the same settings, with the hole and without. There the hole's atom is a species of its own, and the others may have softer PAW files.", "The reference was calculated at its measured structure."], "caution": "The crystal's structure or ground state is in some doubt; see the notes after the results.", "values": {"binding_energy_from_the_fermi_level_eV": 725.93, "binding_energy_shift_eV": -0.67, "initial_state_part_eV": -0.7, "screening_part_eV": 0.03, "binding_energy_from_the_fermi_level_by_site_eV": {"Cs1": 726.64, "Cs2": 725.94, "Cs3": 725.8, "Cs4": 725.82}, "binding_energy_shift_by_site_eV": {"Cs1": 0.04, "Cs2": -0.66, "Cs3": -0.8, "Cs4": -0.78}, "initial_state_part_by_site_eV": {"Cs1": 0.04, "Cs2": -0.82, "Cs3": -0.93, "Cs4": -0.7}, "screening_part_by_site_eV": {"Cs1": 0.01, "Cs2": 0.16, "Cs3": 0.13, "Cs4": -0.08}, "counted_from": "the Fermi level", "reference_counted_from": "the Fermi level"}, "structure": {"cell": {"a": 15.632, "c": 12.847}, "sites": [["Cs", "4c", 0, 0, 0], ["Cs", "8h", 0.0797, 0.5797, 0], ["Cs", "8h", 0.3334, 0.8334, 0], ["Cs", "16j", 0.2738, 0, 0.25], ["In", "4b", 0, 0.5, 0.25], ["O", "16l", 0.0748, 0.5748, 0.3483]], "relaxed_in": "r²SCAN+rVV10", "starting_structure": "a calculated one from the Open Quantum Materials Database"}, "ground_state": {"method": "r²SCAN+rVV10", "program": "our DFT code", "energy_above_hull_meV_per_atom": 0, "magnetic_order": "ferromagnetic", "kind_of_order_is_decided_in_this_method": false}, "notes_on_the_results": {"notes": ["The spins were started in the crystal's ferromagnetic order. The reference, caesium, is calculated with no moments allowed, so any shift includes what the moments themselves do.", "The remaining notes are on the crystal's structure and ground state.", "The magnetic order is undecided, since a rougher run with opposed spins, which are slight within the atomic spheres, ended near or below parallel spins and wasn't followed up. DFT often gives a metal weak moments that the real one lacks, so this one's may not be real."]}, "run_times": {"this_property": ["VASP, r²SCAN ground state with its core levels, 2 runs: 19 s (1 atom, 13×13×13 k-mesh) and 86 min (28 atoms, 4×4×4 k-mesh, spin-polarised) on 16 vCPUs.", "VASP, r²SCAN ΔSCF core-level binding energy from a ground state and a core-hole run, 5 runs: from 13 min (27 atoms, 2×2×2 k-mesh) to 2.8 h (28 atoms, 3×3×3 k-mesh, spin-polarised) on 16 vCPUs, summing to 6.9 h.", "Together these used 134 vCPU-hours.", "Its runs, timed or not, include those on its reference."]}}